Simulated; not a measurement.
{"material": "amorphous Zr₁O₁.₂₂N₀.₅₂ on 4H-SiC", "family": "amorphous insulators on GaN and silicon carbide", "design": {"channel": "4H-SiC", "host": "Zr", "guest": "Zr", "share": 0.3, "nitrogen": 0.3}, "what": "one periodic stack of amorphous Zr₁O₁.₂₂N₀.₅₂ and 4H-SiC(0001), with two interfaces", "formula": "Zr36C120H24N22O51Si120", "method": "Quenched from the melt with the learned potential PET-MAD, and partly relaxed in r²SCAN with the channel's inner planes held. The barriers use this stack's line-up, HSE06 edges for the channel, and dielectric-dependent PBE0 edges for the vibrating glass. The channel is two mirrored halves, whose backs are capped with hydrogen and face each other across a gap.", "check_against_measurements": {"summary": "Barriers for holes were compared with 18 photoemission values from three groups, mostly of simple oxides on GaN. A change of insulator within one group's values was 0.63 eV off, against 1.03 eV for predicting no change, but among the metal oxides alone it was hardly better than predicting no change. Barriers for electrons failed the same check (1.6 eV off, no better than no change), and oxynitrides, the interface's own dipole and the other properties are unchecked.", "properties": {"barrier for holes": {"bar": "missed, with an error in a change of 0.63 eV, where 0.5 was allowed and predicting no change gives 1.03", "least_change_taken_as_resolved": "0.65 eV"}}, "failed": {"barrier for electrons": "an error in a change of 1.63 eV, against a bar of 0.50 and 1.60 for predicting no change"}}, "known_limit": "Against 12 measured cases on GaN and SiC, ten of this method's conduction edges were within about 0.8 eV, as often high as low. MgO's was about 3 eV too low, and that of an oxide of Al and Ti 1.5 eV too high. So a change in the barrier for electrons between insulators was no better than predicting none.", "caveats": ["By our own rule, a cell is partly crystallised if its cations' strongest Bragg peak is over half a perfect crystal's. Glassy ones have 0.15 to 0.4 of it, and some lie between.", "The hybrid's gaps of these glasses can miss those of real films by about 2 eV either way. Silica's is 9.9 eV against a measured 8.9 (Afanas'ev and Stesmans, 2000), and MgO's barriers on GaN are 2.3 eV for holes and 0.1 for electrons, against a measured 1.2 and 2.8 (Supardan and colleagues, 2019)."], "quench_ps": 13.8, "partly_crystallised": false, "strongest_bragg_peak_of_the_cations": 0.307, "barriers_ev": {"electrons": -0.611, "holes": 1.416}, "r2scan_gap_at_one_k_point_ev": 2.003, "largest_force_left_ev_angstrom": 0.139, "structure_from_learned_potential": {"lattice_angstrom": [[9.228, 5.328, 0.0], [-9.228, 5.328, 0.0], [0.0, 0.0, 44.043]], "sites_fractional": [["Si", 0.0005, 0.5013, 0.6225], ["Si", 0.1657, 0.8368, 0.6241], ["Si", 0.9995, 0.0034, 0.6242], ["Si", 0.1671, 0.3345, 0.6225], ["Si", 0.3338, 0.6693, 0.6223], ["Si", 0.333, 0.1669, 0.6217], ["Si", 0.5005, 0.4984, 0.6219], ["Si", 0.6689, 0.8375, 0.6209], ["Si", 0.5021, 0.0014, 0.6232], ["Si", 0.6678, 0.3354, 0.6228], ["Si", 0.8336, 0.6674, 0.6244], ["Si", 0.8354, 0.1705, 0.6215], ["C", 0.1676, 0.6696, 0.6089], ["C", 0.3347, 0.0006, 0.6088], ["C", 0.1669, 0.1688, 0.6082], ["C", 0.3345, 0.5019, 0.6087], ["C", 0.5001, 0.8346, 0.6079], ["C", 0.5009, 0.3341, 0.6079], ["C", 0.6664, 0.6672, 0.6089], ["C", 0.8338, 0.0027, 0.6076], ["C", 0.6665, 0.1683, 0.6085], ["C", 0.8341, 0.5016, 0.6086], ["C", 0.999, 0.8345, 0.6088], ["C", 0.0025, 0.3359, 0.6079], ["Si", 0.1666, 0.6674, 0.5656], ["Si", 0.3333, 0.9998, 0.5655], ["Si", 0.1662, 0.1667, 0.5654], ["Si", 0.3335, 0.5002, 0.5652], ["Si", 0.4997, 0.8337, 0.565], ["Si", 0.5002, 0.3335, 0.565], ["Si", 0.667, 0.6667, 0.5654], ["Si", 0.8337, 0.0004, 0.565], ["Si", 0.6662, 0.1668, 0.5653], ["Si", 0.8337, 0.5007, 0.5655], ["Si", 0.9998, 0.8333, 0.5659], ["Si", 0.0005, 0.3337, 0.5651], ["C", 0.1667, 0.5, 0.5509], ["C", 0.3333, 0.8333, 0.5509], ["C", 0.1667, 1.0, 0.5509], ["C", 0.3333, 0.3333, 0.5509], ["C", 0.5, 0.6667, 0.5509], ["C", 0.5, 0.1667, 0.5509], ["C", 0.6667, 0.5, 0.5509], ["C", 0.8333, 0.8333, 0.5509], ["C", 0.6667, 1.0, 0.5509], ["C", 0.8333, 0.3333, 0.5509], ["C", 0.0, 0.6667, 0.5509], ["C", 0.0, 0.1667, 0.5509], ["Si", 0.1667, 0.5, 0.5079], ["Si", 0.3333, 0.8333, 0.5079], ["Si", 0.1667, 1.0, 0.5079], ["Si", 0.3333, 0.3333, 0.5079], ["Si", 0.5, 0.6667, 0.5079], ["Si", 0.5, 0.1667, 0.5079], ["Si", 0.6667, 0.5, 0.5079], ["Si", 0.8333, 0.8333, 0.5079], ["Si", 0.6667, 1.0, 0.5079], ["Si", 0.8333, 0.3333, 0.5079], ["Si", 0.0, 0.6667, 0.5079], ["Si", 0.0, 0.1667, 0.5079], ["C", 0.1667, 0.6667, 0.4936], ["C", 0.3333, 0.0, 0.4936], ["C", 0.1667, 0.1667, 0.4936], ["C", 0.3333, 0.5, 0.4936], ["C", 0.5, 0.8333, 0.4936], ["C", 0.5, 0.3333, 0.4936], ["C", 0.6667, 0.6667, 0.4936], ["C", 0.8333, 0.0, 0.4936], ["C", 0.6667, 0.1667, 0.4936], ["C", 0.8333, 0.5, 0.4936], ["C", 0.0, 0.8333, 0.4936], ["C", 0.0, 0.3333, 0.4936], ["Si", 0.1667, 0.6667, 0.4507], ["Si", 0.3333, 0.0, 0.4507], ["Si", 0.1667, 0.1667, 0.4507], ["Si", 0.3333, 0.5, 0.4507], ["Si", 0.5, 0.8333, 0.4507], ["Si", 0.5, 0.3333, 0.4507], ["Si", 0.6667, 0.6667, 0.4507], ["Si", 0.8333, 0.0, 0.4507], ["Si", 0.6667, 0.1667, 0.4507], ["Si", 0.8333, 0.5, 0.4507], ["Si", 0.0, 0.8333, 0.4507], ["Si", 0.0, 0.3333, 0.4507], ["C", 1.0, 0.5, 0.4365], ["C", 0.1667, 0.8333, 0.4365], ["C", 0.0, 0.0, 0.4365], ["C", 0.1667, 0.3333, 0.4365], ["C", 0.3333, 0.6667, 0.4365], ["C", 0.3333, 0.1667, 0.4365], ["C", 0.5, 0.5, 0.4365], ["C", 0.6667, 0.8333, 0.4365], ["C", 0.5, 1.0, 0.4365], ["C", 0.6667, 0.3333, 0.4365], ["C", 0.8333, 0.6667, 0.4365], ["C", 0.8333, 0.1667, 0.4365], ["Si", 1.0, 0.5, 0.3935], ["Si", 0.1667, 0.8333, 0.3935], ["Si", 0.0, 0.0, 0.3935], ["Si", 0.1667, 0.3333, 0.3935], ["Si", 0.3333, 0.6667, 0.3935], ["Si", 0.3333, 0.1667, 0.3935], ["Si", 0.5, 0.5, 0.3935], ["Si", 0.6667, 0.8333, 0.3935], ["Si", 0.5, 1.0, 0.3935], ["Si", 0.6667, 0.3333, 0.3935], ["Si", 0.8333, 0.6667, 0.3935], ["Si", 0.8333, 0.1667, 0.3935], ["C", 0.1667, 0.6667, 0.3792], ["C", 0.3333, 0.0, 0.3792], ["C", 0.1667, 0.1667, 0.3792], ["C", 0.3333, 0.5, 0.3792], ["C", 0.5, 0.8333, 0.3792], ["C", 0.5, 0.3333, 0.3792], ["C", 0.6667, 0.6667, 0.3792], ["C", 0.8333, 0.0, 0.3792], ["C", 0.6667, 0.1667, 0.3792], ["C", 0.8333, 0.5, 0.3792], ["C", 0.0, 0.8333, 0.3792], ["C", 0.0, 0.3333, 0.3792], ["H", 0.1667, 0.6667, 0.3549], ["H", 0.3333, 0.0, 0.3549], ["H", 0.1667, 0.1667, 0.3549], ["H", 0.3333, 0.5, 0.3549], ["H", 0.5, 0.8333, 0.3549], ["H", 0.5, 0.3333, 0.3549], ["H", 0.6667, 0.6667, 0.3549], ["H", 0.8333, 0.0, 0.3549], ["H", 0.6667, 0.1667, 0.3549], ["H", 0.8333, 0.5, 0.3549], ["H", 0.0, 0.8333, 0.3549], ["H", 0.0, 0.3333, 0.3549], ["Si", 0.0013, 0.503, 0.9982], ["Si", 0.1698, 0.8379, 0.001], ["Si", 0.9984, 0.0028, 0.9996], ["Si", 0.1693, 0.3393, 0.9991], ["Si", 0.3388, 0.6735, 0.0], ["Si", 0.3329, 0.1685, 0.0013], ["Si", 0.5003, 0.4998, 0.0], ["Si", 0.6656, 0.8359, 0.9994], ["Si", 0.5046, 0.0065, 0.0004], ["Si", 0.6681, 0.3353, 0.9988], ["Si", 0.8312, 0.6694, 0.0003], ["Si", 0.8349, 0.171, 0.9995], ["C", 0.1683, 0.6687, 0.0136], ["C", 0.3344, 0.0029, 0.0149], ["C", 0.1657, 0.1699, 0.0136], ["C", 0.3358, 0.5041, 0.0139], ["C", 0.5018, 0.8373, 0.0146], ["C", 0.5023, 0.3351, 0.0141], ["C", 0.6653, 0.6682, 0.0141], ["C", 0.8326, 0.0031, 0.014], ["C", 0.6712, 0.1729, 0.0143], ["C", 0.8342, 0.5023, 0.0132], ["C", 0.0005, 0.8361, 0.0138], ["C", 0.0015, 0.3371, 0.0133], ["Si", 0.1669, 0.6667, 0.0569], ["Si", 0.3334, 0.0003, 0.0574], ["Si", 0.166, 0.1672, 0.0569], ["Si", 0.3338, 0.5008, 0.057], ["Si", 0.5003, 0.8338, 0.0572], ["Si", 0.5009, 0.3338, 0.0571], ["Si", 0.6662, 0.6669, 0.0571], ["Si", 0.833, 0.0007, 0.0569], ["Si", 0.6678, 0.168, 0.057], ["Si", 0.8334, 0.5, 0.0567], ["Si", 0.0001, 0.8339, 0.0571], ["Si", 0.0001, 0.334, 0.0567], ["C", 0.1667, 0.5, 0.0713], ["C", 0.3333, 0.8333, 0.0713], ["C", 0.1667, 1.0, 0.0713], ["C", 0.3333, 0.3333, 0.0713], ["C", 0.5, 0.6667, 0.0713], ["C", 0.5, 0.1667, 0.0713], ["C", 0.6667, 0.5, 0.0713], ["C", 0.8333, 0.8333, 0.0713], ["C", 0.6667, 1.0, 0.0713], ["C", 0.8333, 0.3333, 0.0713], ["C", 0.0, 0.6667, 0.0713], ["C", 0.0, 0.1667, 0.0713], ["Si", 0.1667, 0.5, 0.1143], ["Si", 0.3333, 0.8333, 0.1143], ["Si", 0.1667, 1.0, 0.1143], ["Si", 0.3333, 0.3333, 0.1143], ["Si", 0.5, 0.6667, 0.1143], ["Si", 0.5, 0.1667, 0.1143], ["Si", 0.6667, 0.5, 0.1143], ["Si", 0.8333, 0.8333, 0.1143], ["Si", 0.6667, 1.0, 0.1143], ["Si", 0.8333, 0.3333, 0.1143], ["Si", 0.0, 0.6667, 0.1143], ["Si", 0.0, 0.1667, 0.1143], ["C", 0.1667, 0.6667, 0.1287], ["C", 0.3333, 0.0, 0.1287], ["C", 0.1667, 0.1667, 0.1287], ["C", 0.3333, 0.5, 0.1287], ["C", 0.5, 0.8333, 0.1287], ["C", 0.5, 0.3333, 0.1287], ["C", 0.6667, 0.6667, 0.1287], ["C", 0.8333, 0.0, 0.1287], ["C", 0.6667, 0.1667, 0.1287], ["C", 0.8333, 0.5, 0.1287], ["C", 0.0, 0.8333, 0.1287], ["C", 0.0, 0.3333, 0.1287], ["Si", 0.1667, 0.6667, 0.1715], ["Si", 0.3333, 0.0, 0.1715], ["Si", 0.1667, 0.1667, 0.1715], ["Si", 0.3333, 0.5, 0.1715], ["Si", 0.5, 0.8333, 0.1715], ["Si", 0.5, 0.3333, 0.1715], ["Si", 0.6667, 0.6667, 0.1715], ["Si", 0.8333, 0.0, 0.1715], ["Si", 0.6667, 0.1667, 0.1715], ["Si", 0.8333, 0.5, 0.1715], ["Si", 0.0, 0.8333, 0.1715], ["Si", 0.0, 0.3333, 0.1715], ["C", 1.0, 0.5, 0.1857], ["C", 0.1667, 0.8333, 0.1857], ["C", 0.0, 0.0, 0.1857], ["C", 0.1667, 0.3333, 0.1857], ["C", 0.3333, 0.6667, 0.1857], ["C", 0.3333, 0.1667, 0.1857], ["C", 0.5, 0.5, 0.1857], ["C", 0.6667, 0.8333, 0.1857], ["C", 0.5, 1.0, 0.1857], ["C", 0.6667, 0.3333, 0.1857], ["C", 0.8333, 0.6667, 0.1857], ["C", 0.8333, 0.1667, 0.1857], ["Si", 1.0, 0.5, 0.2287], ["Si", 0.1667, 0.8333, 0.2287], ["Si", 0.0, 0.0, 0.2287], ["Si", 0.1667, 0.3333, 0.2287], ["Si", 0.3333, 0.6667, 0.2287], ["Si", 0.3333, 0.1667, 0.2287], ["Si", 0.5, 0.5, 0.2287], ["Si", 0.6667, 0.8333, 0.2287], ["Si", 0.5, 1.0, 0.2287], ["Si", 0.6667, 0.3333, 0.2287], ["Si", 0.8333, 0.6667, 0.2287], ["Si", 0.8333, 0.1667, 0.2287], ["C", 0.1667, 0.6667, 0.243], ["C", 0.3333, 0.0, 0.243], ["C", 0.1667, 0.1667, 0.243], ["C", 0.3333, 0.5, 0.243], ["C", 0.5, 0.8333, 0.243], ["C", 0.5, 0.3333, 0.243], ["C", 0.6667, 0.6667, 0.243], ["C", 0.8333, 0.0, 0.243], ["C", 0.6667, 0.1667, 0.243], ["C", 0.8333, 0.5, 0.243], ["C", 0.0, 0.8333, 0.243], ["C", 0.0, 0.3333, 0.243], ["H", 0.1667, 0.6667, 0.2673], ["H", 0.3333, 0.0, 0.2673], ["H", 0.1667, 0.1667, 0.2673], ["H", 0.3333, 0.5, 0.2673], ["H", 0.5, 0.8333, 0.2673], ["H", 0.5, 0.3333, 0.2673], ["H", 0.6667, 0.6667, 0.2673], ["H", 0.8333, 0.0, 0.2673], ["H", 0.6667, 0.1667, 0.2673], ["H", 0.8333, 0.5, 0.2673], ["H", 0.0, 0.8333, 0.2673], ["H", 0.0, 0.3333, 0.2673], ["N", 0.5061, 0.8225, 0.7151], ["N", 0.3696, 0.0638, 0.908], ["Zr", 0.7221, 0.9709, 0.8088], ["Zr", 0.7273, 0.0304, 0.6895], ["N", 0.891, 0.0531, 0.8407], ["Zr", 0.7016, 0.4782, 0.8734], ["O", 0.3443, 0.68, 0.9617], ["Zr", 0.5925, 0.1969, 0.8091], ["O", 0.2765, 0.8139, 0.8506], ["O", 0.1794, 0.6877, 0.911], ["O", 0.9109, 0.9931, 0.7815], ["Zr", 0.5479, 0.9817, 0.7507], ["N", 0.6662, 0.1373, 0.7198], ["O", 0.007, 0.494, 0.6595], ["O", 0.8354, 0.175, 0.6584], ["N", 0.0007, 0.5066, 0.9583], ["O", 0.3361, 0.1775, 0.6587], ["N", 0.8485, 0.9819, 0.7215], ["N", 0.5043, 0.0122, 0.9627], ["Zr", 0.1706, 0.5004, 0.8056], ["O", 0.4219, 0.012, 0.7851], ["N", 0.6432, 0.7865, 0.8416], ["N", 0.99, 0.057, 0.8979], ["O", 0.0774, 0.2903, 0.7874], ["O", 0.3324, 0.5033, 0.71], ["Zr", 0.9909, 0.8481, 0.6841], ["O", 0.3441, 0.5808, 0.8367], ["Zr", 0.3694, 0.6444, 0.7485], ["Zr", 0.9654, 0.2038, 0.8758], ["Zr", 0.1942, 0.5138, 0.9328], ["O", 0.7381, 0.8061, 0.9045], ["N", 0.3904, 0.6052, 0.8994], ["N", 0.825, 0.6614, 0.6637], ["Zr", 0.7814, 0.8076, 0.7488], ["O", 0.111, 0.9831, 0.8448], ["O", 0.5676, 0.2963, 0.7734], ["O", 0.636, 0.2899, 0.9], ["Zr", 0.3311, 0.857, 0.6901], ["Zr", 0.8703, 0.5789, 0.8094], ["O", 0.9845, 0.0019, 0.9623], ["O", 0.8493, 0.4957, 0.7226], ["O", 0.1707, 0.835, 0.963], ["Zr", 0.4544, 0.773, 0.8616], ["O", 0.0535, 0.7657, 0.7962], ["Zr", 0.0194, 0.1525, 0.7443], ["Zr", 0.9874, 0.6849, 0.9367], ["O", 0.7405, 0.643, 0.7884], ["N", 0.539, 0.4749, 0.8438], ["Zr", 0.3601, 0.8928, 0.935], ["Zr", 0.0742, 0.6779, 0.8716], ["Zr", 0.5392, 0.0922, 0.8791], ["Zr", 0.5484, 0.6108, 0.8093], ["Zr", 0.2435, 0.9448, 0.8126], ["O", 0.3394, 0.6721, 0.6607], ["Zr", 0.1886, 0.057, 0.8882], ["Zr", 0.5201, 0.676, 0.6866], ["Zr", 0.0533, 0.6632, 0.7488], ["O", 0.4984, 0.902, 0.8987], ["Zr", 0.8547, 0.8671, 0.8655], ["N", 0.1892, 0.6623, 0.7165], ["Zr", 0.1202, 0.4705, 0.6919], ["O", 0.3355, 0.1777, 0.9644], ["O", 0.507, 0.9893, 0.6609], ["N", 0.5898, 0.8085, 0.7746], ["O", 0.6534, 0.6475, 0.7169], ["O", 0.3045, 0.2715, 0.9022], ["O", 0.8308, 0.6717, 0.9629], ["N", 0.6644, 0.8327, 0.9605], ["N", 0.8863, 0.5338, 0.902], ["O", 0.3611, 0.9914, 0.7277], ["O", 0.5702, 0.4898, 0.9062], ["Zr", 0.5627, 0.6589, 0.9309], ["O", 0.423, 0.1225, 0.8433], ["O", 0.6678, 0.3455, 0.6599], ["O", 0.2052, 0.1783, 0.7254], ["O", 0.8732, 0.6774, 0.852], ["O", 0.3677, 0.507, 0.7811], ["O", 0.1661, 0.2905, 0.8497], ["O", 0.4886, 0.3309, 0.7148], ["O", 0.0324, 0.3789, 0.9048], ["O", 0.839, 0.1755, 0.9611], ["O", 0.5905, 0.0126, 0.8398], ["O", 0.1799, 0.3491, 0.6606], ["O", 0.7738, 0.1465, 0.9], ["Zr", 0.4698, 0.281, 0.9316], ["Zr", 0.7002, 0.4866, 0.6922], ["N", 0.2256, 0.1009, 0.7869], ["O", 0.6613, 0.8415, 0.6591], ["O", 0.0395, 0.5379, 0.8364], ["N", 0.1695, 0.8436, 0.6634], ["Zr", 0.8135, 0.306, 0.7447], ["Zr", 0.8312, 0.338, 0.9281], ["Zr", 0.8297, 0.9971, 0.9362], ["O", 0.668, 0.335, 0.9602], ["O", 0.178, 0.363, 0.9621], ["O", 0.4991, 0.4911, 0.9622], ["N", 0.9946, 0.0061, 0.6622], ["N", 0.2278, 0.6625, 0.7768], ["Zr", 0.372, 0.4382, 0.871], ["O", 0.9284, 0.4811, 0.7778], ["O", 0.4971, 0.4918, 0.6609], ["O", 0.052, 0.8374, 0.8983], ["Zr", 0.0853, 0.1352, 0.8136], ["Zr", 0.3767, 0.1671, 0.7509], ["Zr", 0.3218, 0.3035, 0.6886], ["N", 0.7201, 0.1397, 0.7822], ["N", 0.9942, 0.315, 0.7255], ["O", 0.7359, 0.3775, 0.8351], ["O", 0.9725, 0.7958, 0.7338]]}, "structure_after_r2scan": {"lattice_angstrom": [[9.228, 5.328, 0.0], [-9.228, 5.328, 0.0], [0.0, 0.0, 44.043]], "sites_fractional": [["Si", 0.0024, 0.4985, 0.6223], ["Si", 0.1656, 0.8336, 0.6248], ["Si", 0.9969, 0.0001, 0.6242], ["Si", 0.1679, 0.3307, 0.6217], ["Si", 0.3353, 0.6655, 0.6219], ["Si", 0.3327, 0.1631, 0.6207], ["Si", 0.4995, 0.4945, 0.6216], ["Si", 0.6687, 0.8372, 0.6217], ["Si", 0.4975, 0.9965, 0.6226], ["Si", 0.6677, 0.3323, 0.6225], ["Si", 0.8325, 0.6629, 0.6252], ["Si", 0.836, 0.1705, 0.6211], ["C", 0.1686, 0.6677, 0.609], ["C", 0.3321, 0.997, 0.608], ["C", 0.1654, 0.1642, 0.608], ["C", 0.3346, 0.4985, 0.6081], ["C", 0.5007, 0.832, 0.6078], ["C", 0.501, 0.3314, 0.6076], ["C", 0.6665, 0.6659, 0.6096], ["C", 0.8333, 0.0014, 0.6077], ["C", 0.6652, 0.1651, 0.6086], ["C", 0.8348, 0.4992, 0.6088], ["C", 0.9981, 0.8318, 0.6097], ["C", 0.0035, 0.3341, 0.6073], ["Si", 0.167, 0.6673, 0.5656], ["Si", 0.3326, 0.9988, 0.5653], ["Si", 0.1656, 0.1656, 0.5652], ["Si", 0.3335, 0.4997, 0.565], ["Si", 0.5, 0.8332, 0.565], ["Si", 0.5004, 0.3331, 0.5649], ["Si", 0.6669, 0.6666, 0.5657], ["Si", 0.8334, 0.0, 0.5651], ["Si", 0.6659, 0.1662, 0.5654], ["Si", 0.8339, 0.5003, 0.5656], ["Si", 0.9996, 0.8329, 0.5662], ["Si", 0.0008, 0.3335, 0.5648], ["C", 0.1667, 0.5, 0.5509], ["C", 0.3333, 0.8333, 0.5509], ["C", 0.1667, 1.0, 0.5509], ["C", 0.3333, 0.3333, 0.5509], ["C", 0.5, 0.6667, 0.5509], ["C", 0.5, 0.1667, 0.5509], ["C", 0.6667, 0.5, 0.5509], ["C", 0.8333, 0.8333, 0.5509], ["C", 0.6667, 1.0, 0.5509], ["C", 0.8333, 0.3333, 0.5509], ["C", 0.0, 0.6667, 0.5509], ["C", 0.0, 0.1667, 0.5509], ["Si", 0.1667, 0.5, 0.5079], ["Si", 0.3333, 0.8333, 0.5079], ["Si", 0.1667, 1.0, 0.5079], ["Si", 0.3333, 0.3333, 0.5079], ["Si", 0.5, 0.6667, 0.5079], ["Si", 0.5, 0.1667, 0.5079], ["Si", 0.6667, 0.5, 0.5079], ["Si", 0.8333, 0.8333, 0.5079], ["Si", 0.6667, 1.0, 0.5079], ["Si", 0.8333, 0.3333, 0.5079], ["Si", 0.0, 0.6667, 0.5079], ["Si", 0.0, 0.1667, 0.5079], ["C", 0.1667, 0.6667, 0.4936], ["C", 0.3333, 0.0, 0.4936], ["C", 0.1667, 0.1667, 0.4936], ["C", 0.3333, 0.5, 0.4936], ["C", 0.5, 0.8333, 0.4936], ["C", 0.5, 0.3333, 0.4936], ["C", 0.6667, 0.6667, 0.4936], ["C", 0.8333, 0.0, 0.4936], ["C", 0.6667, 0.1667, 0.4936], ["C", 0.8333, 0.5, 0.4936], ["C", 0.0, 0.8333, 0.4936], ["C", 0.0, 0.3333, 0.4936], ["Si", 0.1667, 0.6667, 0.4507], ["Si", 0.3333, 0.0, 0.4507], ["Si", 0.1667, 0.1667, 0.4507], ["Si", 0.3333, 0.5, 0.4507], ["Si", 0.5, 0.8333, 0.4507], ["Si", 0.5, 0.3333, 0.4507], ["Si", 0.6667, 0.6667, 0.4507], ["Si", 0.8333, 0.0, 0.4507], ["Si", 0.6667, 0.1667, 0.4507], ["Si", 0.8333, 0.5, 0.4507], ["Si", 0.0, 0.8333, 0.4507], ["Si", 0.0, 0.3333, 0.4507], ["C", 1.0, 0.5, 0.4365], ["C", 0.1667, 0.8333, 0.4365], ["C", 0.0, 0.0, 0.4365], ["C", 0.1667, 0.3333, 0.4365], ["C", 0.3333, 0.6667, 0.4365], ["C", 0.3333, 0.1667, 0.4365], ["C", 0.5, 0.5, 0.4365], ["C", 0.6667, 0.8333, 0.4365], ["C", 0.5, 1.0, 0.4365], ["C", 0.6667, 0.3333, 0.4365], ["C", 0.8333, 0.6667, 0.4365], ["C", 0.8333, 0.1667, 0.4365], ["Si", 1.0, 0.5, 0.3935], ["Si", 0.1667, 0.8333, 0.3935], ["Si", 0.0, 0.0, 0.3935], ["Si", 0.1667, 0.3333, 0.3935], ["Si", 0.3333, 0.6667, 0.3935], ["Si", 0.3333, 0.1667, 0.3935], ["Si", 0.5, 0.5, 0.3935], ["Si", 0.6667, 0.8333, 0.3935], ["Si", 0.5, 1.0, 0.3935], ["Si", 0.6667, 0.3333, 0.3935], ["Si", 0.8333, 0.6667, 0.3935], ["Si", 0.8333, 0.1667, 0.3935], ["C", 0.1667, 0.6667, 0.3792], ["C", 0.3333, 0.0, 0.3792], ["C", 0.1667, 0.1667, 0.3792], ["C", 0.3333, 0.5, 0.3792], ["C", 0.5, 0.8333, 0.3792], ["C", 0.5, 0.3333, 0.3792], ["C", 0.6667, 0.6667, 0.3792], ["C", 0.8333, 0.0, 0.3792], ["C", 0.6667, 0.1667, 0.3792], ["C", 0.8333, 0.5, 0.3792], ["C", 0.0, 0.8333, 0.3792], ["C", 0.0, 0.3333, 0.3792], ["H", 0.1667, 0.6667, 0.3549], ["H", 0.3333, 0.0, 0.3549], ["H", 0.1667, 0.1667, 0.3549], ["H", 0.3333, 0.5, 0.3549], ["H", 0.5, 0.8333, 0.3549], ["H", 0.5, 0.3333, 0.3549], ["H", 0.6667, 0.6667, 0.3549], ["H", 0.8333, 0.0, 0.3549], ["H", 0.6667, 0.1667, 0.3549], ["H", 0.8333, 0.5, 0.3549], ["H", 0.0, 0.8333, 0.3549], ["H", 0.0, 0.3333, 0.3549], ["Si", 0.9999, 0.4979, 0.9982], ["Si", 0.1677, 0.8336, 0.0001], ["Si", 0.9978, 0.0003, 1.0], ["Si", 0.1674, 0.3352, 0.0001], ["Si", 0.3343, 0.6685, 0.0008], ["Si", 0.3282, 0.1666, 0.0017], ["Si", 0.4993, 0.4988, 0.0006], ["Si", 0.6632, 0.8326, 0.9982], ["Si", 0.5001, 0.009, 0.999], ["Si", 0.6687, 0.3338, 0.9987], ["Si", 0.8311, 0.6672, 0.9997], ["Si", 0.8343, 0.1661, 0.9999], ["C", 0.1656, 0.6654, 0.0138], ["C", 0.331, 0.0006, 0.0146], ["C", 0.1632, 0.1675, 0.0146], ["C", 0.3342, 0.5016, 0.0145], ["C", 0.4994, 0.8378, 0.0132], ["C", 0.5011, 0.3325, 0.0139], ["C", 0.6657, 0.6673, 0.0139], ["C", 0.8306, 0.9987, 0.014], ["C", 0.6694, 0.1695, 0.0138], ["C", 0.8337, 0.5007, 0.013], ["C", 0.0, 0.8335, 0.0134], ["C", 0.9997, 0.3334, 0.0138], ["Si", 0.166, 0.666, 0.0569], ["Si", 0.3327, 0.9996, 0.0572], ["Si", 0.1655, 0.1667, 0.0573], ["Si", 0.3335, 0.5003, 0.0572], ["Si", 0.5002, 0.8345, 0.0566], ["Si", 0.5009, 0.3333, 0.057], ["Si", 0.6666, 0.6671, 0.0569], ["Si", 0.8324, 0.9995, 0.0569], ["Si", 0.6671, 0.1671, 0.0568], ["Si", 0.8333, 0.4997, 0.0565], ["Si", 0.0, 0.8333, 0.0568], ["Si", 0.9998, 0.3334, 0.0569], ["C", 0.1667, 0.5, 0.0713], ["C", 0.3333, 0.8333, 0.0713], ["C", 0.1667, 1.0, 0.0713], ["C", 0.3333, 0.3333, 0.0713], ["C", 0.5, 0.6667, 0.0713], ["C", 0.5, 0.1667, 0.0713], ["C", 0.6667, 0.5, 0.0713], ["C", 0.8333, 0.8333, 0.0713], ["C", 0.6667, 1.0, 0.0713], ["C", 0.8333, 0.3333, 0.0713], ["C", 0.0, 0.6667, 0.0713], ["C", 0.0, 0.1667, 0.0713], ["Si", 0.1667, 0.5, 0.1143], ["Si", 0.3333, 0.8333, 0.1143], ["Si", 0.1667, 1.0, 0.1143], ["Si", 0.3333, 0.3333, 0.1143], ["Si", 0.5, 0.6667, 0.1143], ["Si", 0.5, 0.1667, 0.1143], ["Si", 0.6667, 0.5, 0.1143], ["Si", 0.8333, 0.8333, 0.1143], ["Si", 0.6667, 1.0, 0.1143], ["Si", 0.8333, 0.3333, 0.1143], ["Si", 0.0, 0.6667, 0.1143], ["Si", 0.0, 0.1667, 0.1143], ["C", 0.1667, 0.6667, 0.1287], ["C", 0.3333, 0.0, 0.1287], ["C", 0.1667, 0.1667, 0.1287], ["C", 0.3333, 0.5, 0.1287], ["C", 0.5, 0.8333, 0.1287], ["C", 0.5, 0.3333, 0.1287], ["C", 0.6667, 0.6667, 0.1287], ["C", 0.8333, 0.0, 0.1287], ["C", 0.6667, 0.1667, 0.1287], ["C", 0.8333, 0.5, 0.1287], ["C", 0.0, 0.8333, 0.1287], ["C", 0.0, 0.3333, 0.1287], ["Si", 0.1667, 0.6667, 0.1715], ["Si", 0.3333, 0.0, 0.1715], ["Si", 0.1667, 0.1667, 0.1715], ["Si", 0.3333, 0.5, 0.1715], ["Si", 0.5, 0.8333, 0.1715], ["Si", 0.5, 0.3333, 0.1715], ["Si", 0.6667, 0.6667, 0.1715], ["Si", 0.8333, 0.0, 0.1715], ["Si", 0.6667, 0.1667, 0.1715], ["Si", 0.8333, 0.5, 0.1715], ["Si", 0.0, 0.8333, 0.1715], ["Si", 0.0, 0.3333, 0.1715], ["C", 1.0, 0.5, 0.1857], ["C", 0.1667, 0.8333, 0.1857], ["C", 0.0, 0.0, 0.1857], ["C", 0.1667, 0.3333, 0.1857], ["C", 0.3333, 0.6667, 0.1857], ["C", 0.3333, 0.1667, 0.1857], ["C", 0.5, 0.5, 0.1857], ["C", 0.6667, 0.8333, 0.1857], ["C", 0.5, 1.0, 0.1857], ["C", 0.6667, 0.3333, 0.1857], ["C", 0.8333, 0.6667, 0.1857], ["C", 0.8333, 0.1667, 0.1857], ["Si", 1.0, 0.5, 0.2287], ["Si", 0.1667, 0.8333, 0.2287], ["Si", 0.0, 0.0, 0.2287], ["Si", 0.1667, 0.3333, 0.2287], ["Si", 0.3333, 0.6667, 0.2287], ["Si", 0.3333, 0.1667, 0.2287], ["Si", 0.5, 0.5, 0.2287], ["Si", 0.6667, 0.8333, 0.2287], ["Si", 0.5, 1.0, 0.2287], ["Si", 0.6667, 0.3333, 0.2287], ["Si", 0.8333, 0.6667, 0.2287], ["Si", 0.8333, 0.1667, 0.2287], ["C", 0.1667, 0.6667, 0.243], ["C", 0.3333, 0.0, 0.243], ["C", 0.1667, 0.1667, 0.243], ["C", 0.3333, 0.5, 0.243], ["C", 0.5, 0.8333, 0.243], ["C", 0.5, 0.3333, 0.243], ["C", 0.6667, 0.6667, 0.243], ["C", 0.8333, 0.0, 0.243], ["C", 0.6667, 0.1667, 0.243], ["C", 0.8333, 0.5, 0.243], ["C", 0.0, 0.8333, 0.243], ["C", 0.0, 0.3333, 0.243], ["H", 0.1667, 0.6667, 0.2673], ["H", 0.3333, 0.0, 0.2673], ["H", 0.1667, 0.1667, 0.2673], ["H", 0.3333, 0.5, 0.2673], ["H", 0.5, 0.8333, 0.2673], ["H", 0.5, 0.3333, 0.2673], ["H", 0.6667, 0.6667, 0.2673], ["H", 0.8333, 0.0, 0.2673], ["H", 0.6667, 0.1667, 0.2673], ["H", 0.8333, 0.5, 0.2673], ["H", 0.0, 0.8333, 0.2673], ["H", 0.0, 0.3333, 0.2673], ["N", 0.4849, 0.7796, 0.7165], ["N", 0.355, 0.0114, 0.9068], ["Zr", 0.7217, 0.9396, 0.8089], ["Zr", 0.8271, 0.0436, 0.689], ["N", 0.8915, 0.0278, 0.8412], ["Zr", 0.7011, 0.4433, 0.8737], ["O", 0.3338, 0.672, 0.9626], ["Zr", 0.5864, 0.162, 0.8079], ["O", 0.2752, 0.7811, 0.8495], ["O", 0.1818, 0.6737, 0.9115], ["O", 0.9076, 0.9574, 0.783], ["Zr", 0.5519, 0.9483, 0.7482], ["N", 0.69, 0.0917, 0.7189], ["O", 0.0121, 0.4898, 0.6592], ["O", 0.8472, 0.1843, 0.6578], ["N", 0.9999, 0.4935, 0.9581], ["O", 0.3339, 0.1676, 0.6576], ["N", 0.8902, 0.9384, 0.722], ["N", 0.4906, 0.0329, 0.9605], ["Zr", 0.1732, 0.4698, 0.806], ["O", 0.415, 0.9807, 0.7833], ["N", 0.6435, 0.7551, 0.8409], ["N", 0.0018, 0.035, 0.8976], ["O", 0.0757, 0.2577, 0.7876], ["O", 0.3291, 0.4755, 0.709], ["Zr", 0.9877, 0.8358, 0.6862], ["O", 0.3462, 0.5478, 0.8379], ["Zr", 0.3624, 0.606, 0.7474], ["Zr", 0.975, 0.1813, 0.8761], ["Zr", 0.1976, 0.497, 0.9329], ["O", 0.7507, 0.7933, 0.9044], ["N", 0.3944, 0.582, 0.9009], ["N", 0.8252, 0.655, 0.6649], ["Zr", 0.7793, 0.7657, 0.7517], ["O", 0.1031, 0.9445, 0.842], ["O", 0.5585, 0.2676, 0.7744], ["O", 0.6359, 0.249, 0.899], ["Zr", 0.3318, 0.835, 0.6881], ["Zr", 0.8685, 0.5363, 0.8095], ["O", 0.9865, 0.9985, 0.963], ["O", 0.8561, 0.4424, 0.7207], ["O", 0.1716, 0.8227, 0.9621], ["Zr", 0.4568, 0.7434, 0.8609], ["O", 0.0489, 0.7281, 0.7946], ["Zr", 0.0431, 0.1085, 0.7466], ["Zr", 0.9888, 0.6701, 0.9361], ["O", 0.7397, 0.6045, 0.788], ["N", 0.5389, 0.4386, 0.8434], ["Zr", 0.3714, 0.8604, 0.9355], ["Zr", 0.0718, 0.6455, 0.8715], ["Zr", 0.5235, 0.0555, 0.8767], ["Zr", 0.5476, 0.5748, 0.8095], ["Zr", 0.2349, 0.9046, 0.8101], ["O", 0.3462, 0.6646, 0.6601], ["Zr", 0.1944, 0.0344, 0.8849], ["Zr", 0.5316, 0.6691, 0.6859], ["Zr", 0.0489, 0.6212, 0.7483], ["O", 0.5055, 0.8776, 0.8982], ["Zr", 0.8653, 0.841, 0.8659], ["N", 0.1835, 0.6228, 0.7162], ["Zr", 0.109, 0.4376, 0.6905], ["O", 0.3206, 0.1716, 0.9649], ["O", 0.4814, 0.9742, 0.6594], ["N", 0.5994, 0.7766, 0.7734], ["O", 0.6516, 0.6243, 0.7174], ["O", 0.3264, 0.237, 0.9017], ["O", 0.8332, 0.6665, 0.9619], ["N", 0.6579, 0.8262, 0.9589], ["N", 0.886, 0.5084, 0.9023], ["O", 0.3759, 0.9711, 0.7257], ["O", 0.5795, 0.4718, 0.9047], ["Zr", 0.5764, 0.6397, 0.9302], ["O", 0.4079, 0.0853, 0.8422], ["O", 0.6697, 0.3409, 0.6596], ["O", 0.2194, 0.1465, 0.7224], ["O", 0.871, 0.6402, 0.851], ["O", 0.3668, 0.4753, 0.7818], ["O", 0.1772, 0.2497, 0.8515], ["O", 0.5021, 0.3153, 0.7138], ["O", 0.0431, 0.3661, 0.9036], ["O", 0.8375, 0.1641, 0.9619], ["O", 0.5821, 0.9767, 0.8387], ["O", 0.182, 0.3361, 0.6595], ["O", 0.7949, 0.1239, 0.9034], ["Zr", 0.4655, 0.2062, 0.9352], ["Zr", 0.7116, 0.4693, 0.6941], ["N", 0.2101, 0.063, 0.7828], ["O", 0.668, 0.8466, 0.6603], ["O", 0.037, 0.5054, 0.8362], ["N", 0.1639, 0.8346, 0.6644], ["Zr", 0.8285, 0.2587, 0.7442], ["Zr", 0.8352, 0.3177, 0.9286], ["Zr", 0.8345, 0.9855, 0.9353], ["O", 0.6724, 0.3278, 0.9601], ["O", 0.1756, 0.3516, 0.9631], ["O", 0.498, 0.4956, 0.9635], ["N", 0.9784, 0.9983, 0.663], ["N", 0.2265, 0.6288, 0.777], ["Zr", 0.3836, 0.4102, 0.8734], ["O", 0.9274, 0.4406, 0.7773], ["O", 0.4945, 0.4825, 0.6602], ["O", 0.0425, 0.809, 0.8948], ["Zr", 0.0852, 0.1036, 0.8143], ["Zr", 0.38, 0.1369, 0.7497], ["Zr", 0.3345, 0.2953, 0.6886], ["N", 0.7149, 0.1048, 0.7822], ["N", 0.994, 0.2471, 0.7207], ["O", 0.7315, 0.3382, 0.8343], ["O", 0.961, 0.7382, 0.7316]]}, "definitions": "The barrier for holes is the channel's valence edge less the insulator's, and that for electrons is the insulator's conduction edge less the channel's. By our own rule, the glass's valence edge passes over one filled level for every 20 anions, which in oxides usually puts it 0.2 to 0.7 eV under the highest, and with nitrogen can put it further. Its conduction edge passes over up to as many empty levels that are spread over fewer than ten atoms.", "run_times": ["r²SCAN and HSE06 on the channel's crystal (8 atoms): 8 s on 16 vCPUs (Intel Xeon).", "melt, quench and vibrations of the glass with PET-MAD, 6 runs (104 atoms): 971 to 1,063 s each on 4 vCPUs (Intel Xeon).", "r²SCAN relaxation of the glass in the DFT code, 6 runs (104 atoms): 170 to 737 s each on 16 vCPUs (AMD EPYC, Intel Xeon).", "levels of the glass in the DFT code, once with HSE06 and twice with dielectric-dependent PBE0, 6 runs (104 atoms): 196 to 288 s each on 16 vCPUs (AMD EPYC).", "melt and quench of the insulator on the channel with PET-MAD, 10 runs (277 atoms): 1,264 to 1,665 s each on 16 vCPUs (AMD EPYC).", "r²SCAN relaxation of the stack in the DFT code, 10 runs (373 atoms): 171 to 679 s each on 16 vCPUs (AMD EPYC, Intel Xeon)."]}